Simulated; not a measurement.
{"formula": "Y3Au2In", "space_group": "P4/mmm", "property": "electric field gradients and quadrupole couplings", "method": {"name": "r²SCAN", "program": "dft", "known_error": "These runs use's own PAW data, which differ from the ground state's."}, "notes": ["The gradients are for atoms at rest. Vzz is the tensor's principal value of largest size. A coupling is the size of eQVzz/h, for the isotope's tabulated quadrupole moment Q (Stone, IAEA, INDC(NDS)-0833, 2021). A site's number counts its element's sites in the structure's order.", "Spin–orbit coupling is left out, which can move the gradients at and beside Au and In. In our tests it moved some heavy elements' by next to nothing, and Bi's in Bi₂Se₃ by over half."], "caution": "Some of these results are doubtful; see the notes after them.", "values": {"sites": {"Y1": {"Vzz_1e21_V_per_m2": -1.41, "asymmetry": 0.0}, "Y2": {"Vzz_1e21_V_per_m2": 0.47, "asymmetry": 0.0}, "Au": {"Vzz_1e21_V_per_m2": 3.54, "asymmetry": 0.0, "Vzz_axis": "along c", "isotope": "197Au", "quadrupole_coupling_size_MHz": 46.8, "highest_NQR_line_MHz": 23.4}, "In": {"Vzz_1e21_V_per_m2": -5.34, "asymmetry": 0.0, "isotope": "115In", "quadrupole_coupling_size_MHz": 99.7, "highest_NQR_line_MHz": 16.6}}}, "structure": {"cell": {"a": 3.608, "c": 11.165}, "sites": [["Y", "1a", 0, 0, 0], ["Y", "2g", 0, 0, 0.3176], ["Au", "2h", 0.5, 0.5, 0.1634], ["In", "1d", 0.5, 0.5, 0.5]], "relaxed_in": "r²SCAN", "starting_structure": "a calculated one from the Alexandria database"}, "ground_state": {"method": "r²SCAN", "program": "dft", "energy_above_hull_meV_per_atom": 33, "magnetic_order": "none"}, "notes_on_the_results": {"notes": ["At Au, a coarser mesh of k-points changes the gradient by 13%.", "By Löwdin's projections in the DFT code, Au's d orbitals hold 9.59 electrons, and dxy + dx²−y² − (dxz + dyz)/2 − dz² is −0.01, with z along the axis of Vzz. These counts move charge from anions to cations, so they compare only between sites with like neighbours, and to about 0.03 electron. A positive imbalance makes Vzz more positive, but uneven p orbitals, which aren't counted, often outweigh it.", "The gradient at Au is less sure than the known error says. Those of linear gold(I) were 11 to 38% too small, and those of square-planar gold(III) up to 1.9 mm/s off, most of all where the measured one is near zero.", "At Y1, Y2 and In, a coarser mesh of k-points may change the gradient by up to a quarter, or by 0.04 × 10²¹ V/m² where it is small."]}, "run_times": {"this_property": ["r²SCAN single point with electric field gradients (6 atoms, 2,560 k-points): 26 s on 4 vCPUs (Intel Xeon).", "r²SCAN single point with electric field gradients on a coarser k-mesh as a check (6 atoms, 1,296 k-points): 15 s on 4 vCPUs (Intel Xeon).", "r²SCAN single point (6 atoms, 588 k-points): 17 s on 4 vCPUs (AMD EPYC).", "Together these used 3.9 vCPU-minutes."]}}